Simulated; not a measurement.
{"formula": "Nb3SIBr6", "space_group": "P3m1", "property": "relaxed structure and formation energy", "method": {"name": "r²SCAN+rVV10", "program": "dft", "known_error": "On layered crystals in our tests, it missed measured formation enthalpies by 0.08 eV per atom and volumes by 1.9% on average. Its competing phases and elements may have used any of our builds. Put on one zero, their energies agreed within 0.13 meV per atom in nine of ten, but about one magnetic run in fifty ended in another state."}, "notes": ["A learned potential took the relaxation's first steps, and DFT finished it. No distortion of lower symmetry was looked for, except any that an order of spins or orbitals brings, so the crystal may be unstable against one.", "The values with spin–orbit coupling rest on a further run, with no atom moved. All the others leave it out.", "The hull is built from a list of measured and predicted phases of these elements, in the same method. Most of those were relaxed by a learned potential and then loosely by DFT, which in a few left the potential's cell as it was.", "In our tests the cohesive energies of 22 transition metals missed by 0.4 eV per atom on average, and a compound carries its elements' errors in proportion.", "A label such as Br1 counts that element's sites, in the structure's order.", "Our list of phases has no other structure of this formula, so none was compared."], "caution": "Some of these results are doubtful; see the notes after them.", "values": {"formation_energy_eV_per_atom": -1.133, "energy_above_hull_meV_per_atom": 3, "cohesive_energy_eV_per_atom": 4.2, "band_gap_eV": 0.93, "gap_is_direct": true, "least_direct_gap_eV": 0.93, "density_g_per_cm3": 5.33, "volume_Å3_per_atom": 26.0, "magnetic_order": "none", "formation_energy_with_spin_orbit_eV_per_atom": -1.128, "band_gap_with_spin_orbit_eV": 0.93, "least_direct_gap_with_spin_orbit_eV": 0.93, "dimensions_of_bonding": 2, "is_polar": true, "nearest_neighbours_Å": {"Nb–S": 2.4, "Nb–Br": 2.55, "Nb–I": 2.97}, "neighbours": {"Nb": "1 S at 2.40 Å, 4 Br (2 at 2.55 and 2 at 2.72 Å), 2 Nb at 2.88 Å and 1 I at 2.97 Å [NbSBr₄I octahedron, angles 80 to 108°]", "S": "3 Nb at 2.40 Å", "I": "3 Nb at 2.97 Å", "Br1": "2 Nb at 2.72 Å (105° apart)", "Br2": "2 Nb at 2.55 Å (69° apart)"}, "lowest_mixture_of_other_formulas": [{"formula": "Nb3SBr7", "space_group": "P3m1", "share_of_atoms": 0.857, "formation_energy_eV_per_atom": -1.196, "structure_is_from": "the Materials Project"}, {"formula": "Nb3SI7", "space_group": "P6_3mc", "share_of_atoms": 0.143, "formation_energy_eV_per_atom": -0.774, "structure_is_by_analogy": true}], "energy_above_that_mixture_meV_per_atom": 3}, "structure": {"cell": {"a": 7.209, "c": 6.353}, "sites": [["Nb", "3d", 0.133, 0.867, 0], ["S", "1a", 0, 0, 0.2734], ["I", "1b", "1/3", "2/3", 0.7482], ["Br", "3d", 0.5016, 0.4984, 0.2224], ["Br", "3d", 0.8325, 0.1675, 0.735]], "relaxed_in": "r²SCAN+rVV10", "before_relaxation": {"source": "a calculated one, made by putting other elements into a structure from the Materials Project or the Crystallography Open Database and relaxing it with the learned potential PET-OMat", "space_group": "P3m1", "cell": {"a": 7.335, "c": 6.843}, "sites": [["Nb", "3d", 0.133, 0.867, 0], ["S", "1a", 0, 0, 0.2526], ["I", "1b", "1/3", "2/3", 0.768], ["Br", "3d", 0.5005, 0.4995, 0.2051], ["Br", "3d", 0.8356, 0.1644, 0.7503]]}}, "notes_on_the_results": {"notes": ["Through its 1 S, 1 I and 4 Br, Nb shares edges with 4 Nb.", "The strongest bonds, judged by their lengths, form layers, and the shortest contact between those is S–Br at 3.60 Å.", "The formation energy is relative to bcc Nb, orthorhombic S₈, solid I₂ and solid Br₂.", "No lower state came from starting with parallel or opposed spins.", "The band gap is direct, at M. The valence bands are as high at a point near k = (0.4, 0, 0.07), to within 0.01 eV. Here k is in the reciprocal axes of the conventional cell.", "At its size, the gap in r²SCAN+rVV10 is typically 20 to 40% too narrow, by our tests, and can be under half the real one."]}, "run_times": {"relaxation_and_ground_state": ["The learned potential PET-MAD, first guess at the structure, which DFT may not use (11 atoms): 11 s on 4 vCPUs (AMD EPYC).", "r²SCAN+rVV10 single point, 5 runs (11 atoms): from 7 s (48 k-points, light settings) to 19 s (48 k-points, spin-polarised, light settings) on 4 vCPUs (AMD EPYC), summing to 62 s.", "r²SCAN+rVV10 relaxation, 2 runs (11 atoms): 8 s (80 k-points, 9 steps) and 9 s (150 k-points, 2 steps) on 16 vCPUs (AMD EPYC).", "r²SCAN+rVV10 single point with band energies, 2 runs (11 atoms, 5×5×5 k-mesh): 5 s (bands at 31 k-points) and 8 s (bands at 75 k-points) on 16 vCPUs (AMD EPYC).", "r²SCAN+rVV10+SOC single point with band energies (11 atoms, 48 k-points, bands at 10 k-points): 11 s on 16 vCPUs (AMD EPYC).", "Together these used 16 vCPU-minutes."]}}